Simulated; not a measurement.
{"subject": "A step of wet etching: the Ge–H bond of GeH(SiH₃)F–H, attacked in water by water, with 3 further water molecules", "context": "The cluster is a free molecule that stands for one site of SiGe, with no lattice to hold it. The etchant is met in rinses and every aqueous bath. Clusters and etchants are crossed systematically, so this needn't be a workable etch, and one step's rate isn't a film's etch rate.", "cluster_smiles": "[F][GeH:1]([SiH3])[H:2]", "etchant_smiles": "[OH2:3]", "numbered_atoms": "1 is the centre, 2 leaves it, and 3 or an atom like it attacks. Protons on N, O, S and halogens are free to move, so the names are of the starting forms.", "total_charge": 0, "method": {"search": "A learned potential (OrbMol-v2), with a correction for the solvent that we fitted to DFT, searched at random for the complexes, intermediates and saddles, with protons passing directly or by way of the other molecules. It kept only paths on which the named etchant breaks the named bond, though a water may bind the centre too, and which leave the cluster's other bonds whole. So an attack by another of the molecules, on another bond or on a capping group may be faster. Most of that search ran on a quicker network that we taught to copy the potential, which then refined the lowest. All structures are closed shells, so no path by way of radicals, or of the solid's own electrons and holes, was searched.", "structures_and_vibrations": "B3LYP-D4 in PySCF, in a C-PCM continuum of water with SMD's radii (but at least 2 Å for metals), then converged the lowest candidates, followed each saddle downhill to both its ends by relaxations in short steps, and gave the vibrations, by differences of its forces. Its basis is def2-SVP on H to F, and def2-TZVP on heavier atoms without the main groups' f functions, with diffuse functions on N, chalcogens and halogens. Every structure, vibration and energy here is from DFT or beyond. ", "energies": "Final energies are single points by PySCF, in the def2-TZVPD basis with density fitting, in SMD's continuum of water at 25 °C, with SMD18's radii for Br and I and at least 2 Å for each metal. Elements past Kr have def2's scalar-relativistic core potentials, and there is no other relativity, no spin–orbit coupling and no counterpoise correction. The second continuum is C-PCM, with 1.2 times the van der Waals radii (1.32 Å for H, and at least 2.4 Å for metals) and no surface tensions. The values in a vacuum are on the same structures. There most ions with two or more negative charges don't bind their last electrons, which only the basis holds in. CCSD(T) is a composite estimate of its basis limit in a vacuum, with ωB97M-V's solvation energy added: Hartree–Fock in quadruple zeta, MP2's correlation extrapolated from triple and quadruple zeta (both by PySCF), and Psi4's DLPNO-CCSD(T) less its local MP2 in triple zeta, with its normal cut-offs, but for a tight one on pairs and looser ones on triples. The bases are jun-cc-pV(n+d)Z for H, B to F and Al to Cl, cc-pwCVnZ for the d block, and aug-cc-pwCVnZ less its highest diffuse shell for the heavier p block, with core potentials from Cu on. The d block's outer cores and the heavier p block's d shells are correlated, and other cores are frozen. On 14 small reactions of ours, the local approximation was 0.014 eV (0.6% of their mean size) from canonical CCSD(T) on average, and at most 0.04 eV (3%), and bound every complex a little too weakly.", "charges_and_bond_orders": "Charges, Wiberg's bond orders (both in intrinsic atomic orbitals) and frontier levels are ωB97M-V's in SMD. Atoms are numbered by their lines in that point's own structure, and angles are in degrees.", "free_energies": "A free energy adds to each method's energy the zero-point and thermal terms of a rigid rotor and harmonic oscillator, with Grimme's free-rotor entropy for soft modes, at 1 mol/L. Each state is the lowest arrangement that was found for it, with no symmetry number or entropy of conformers, so values are for one bond. Changes of conformer and of hydrogen bonds, the moves of protons away from an intermediate's centre or within the reactants' and products' complexes, and a metal's uptake of water are all taken to be fast.", "barriers_and_rates": "The barrier is the largest rise in free energy along the path, from the separate reactants, their complex, or any intermediate that is reached before that rise's top. B3LYP-D4, with estimated thermal terms, judges which minima off the path are so reached. But where such a minimum seemed deep enough to raise the barrier, and its way in lay within about 30 kJ/mol of that top, ωB97M-V at 25 °C settles it for all methods. Every method's barrier is along the path that is lowest by ωB97M-V, which needn't be its own lowest. Rates are Eyring's, with no tunnelling or recrossing. The continuum is that of pure water at 25 °C at every temperature, which is a rough stand-in for a hot or concentrated bath, and its own entropy is counted in the energy. Bringing molecules together costs a gas's entropy here, so a barrier from the separate reactants probably grows too fast with temperature, by roughly 15 kJ/mol in 100 K, and these rates give no reliable activation energy."}, "known_errors": "These calculations missed their check against measurements, in every method. On 31 measured rates of molecules in water, ωB97M-V's barriers are 13 kJ/mol (17%) off on average, which is over a hundredfold in rate. It orders 49 of 53 clearly different pairs of molecules' rates rightly, but its differences are about as far off as the measured ones are large. Against 19 etch rates of Si, Ge and their compounds, each taken as one site's barrier, it's 27 kJ/mol (30%) off, and orders only 16 of 21 clear pairs rightly, so it doesn't predict selectivities. Its 22 activation energies are 30 kJ/mol (51%) too low on average. No molecule tested an oxidation, fluoride's attack on Si, or any bond of Si or Ge but Si–O, and nothing tested HfO₂, ZrO₂, a low-k film or any III–V compound but AlN. For bonds of Ge, ωB97M-V rightly makes SiGe slower than Si in TMAH, but with a barrier 40 kJ/mol (46%) too high. That of Ge in H₂O₂ is 57 (83%) too high, which wrongly makes it slower than Si there, though it really etches far faster. In our own tests, three new searches in place of the one, with an earlier and less thorough way of following them up, moved 102 barriers by 4 kJ/mol (6%) on average, 13 of them by over 10, and by at most 26. Converging and vibrating the structures again in a triple-zeta basis on every atom moved 21 smaller cases' barriers by 1.2 kJ/mol (1.4%) on average, and by at most 4. The forces leave out the grid's response. Adding it, on a finer grid, moved 34 structures' free energies by 0.3 kJ/mol on average (0.4% of a typical barrier), and by at most 3.", "separate_reactants": {"about": "The zero of every level is the cluster alone at 1 mol/L, and the etchant together with its waters at 13.8 mol/L, which is pure water's 55.3 shared among such clusters, each in the continuum.", "cluster": {"centre": "Ge2", "centre's_charge": 0.73, "centre's_neighbours": [{"atoms": "Ge2–H4", "group": "H, which leaves", "length_ang": 1.538, "bond_order": 0.94, "charge": -0.09}, {"atoms": "Ge2–F1", "group": "F", "length_ang": 1.818, "bond_order": 0.58, "charge": -0.61, "hydrogen_bonds_accepted": 0, "angle_from_the_leaving_atom": 103}, {"atoms": "Ge2–Si3", "group": "SiH₃", "length_ang": 2.395, "bond_order": 0.97, "charge": 0.43, "angle_from_the_leaving_atom": 116}, {"atoms": "Ge2–H5", "group": "H", "length_ang": 1.538, "bond_order": 0.94, "charge": -0.09, "angle_from_the_leaving_atom": 112}], "highest_filled_eV": -10.237, "lowest_empty_eV": 0.957}, "etchant_with_its_waters": {"molecules": "4 H₂O", "highest_filled_eV": -11.552}}, "mechanism": "associative: the centre takes a new group, and the bond breaks afterwards", "lowest_path_found": [{"point": "the reactants' complex", "molecules": "GeSiH₅F + 4 H₂O", "free_energy_at_25_C_kJ_per_mol": {"ωB97M-V": 18.4, "PBE0-D3(BJ)": 19.0, "r²SCAN-D4": 17.4, "LC-ωPBE-D3(BJ)": 19.0, "CCSD(T)": 24.0, "ωB97M-V in C-PCM": 17.2}, "energy_without_thermal_terms_by_ωB97M-V_kJ_per_mol": -25.8, "centre": "Ge2", "centre's_charge": 0.7, "centre's_neighbours": [{"atoms": "Ge2–H4", "group": "H, which leaves", "length_ang": 1.535, "bond_order": 0.94, "charge": -0.1}, {"atoms": "Ge2–F1", "group": "F", "length_ang": 1.855, "bond_order": 0.52, "charge": -0.65, "hydrogen_bonds_accepted": 0, "angle_from_the_leaving_atom": 99}, {"atoms": "Ge2–Si3", "group": "SiH₃", "length_ang": 2.39, "bond_order": 0.97, "charge": 0.42, "angle_from_the_leaving_atom": 118}, {"atoms": "Ge2–H9", "group": "H", "length_ang": 1.534, "bond_order": 0.94, "charge": -0.1, "angle_from_the_leaving_atom": 114}]}, {"point": "held point 1", "what": "No lower saddle was found for this part, in which Ge2–O6 forms. In its place this is the structure relaxed with Ge2–O6 held apart, from which DFT falls to the bonded side when it's let go.", "force_left_on_that_bond_eV_per_ang": 0.07, "free_energy_at_25_C_kJ_per_mol": {"ωB97M-V": 22.4, "PBE0-D3(BJ)": 24.8, "r²SCAN-D4": 23.7, "LC-ωPBE-D3(BJ)": 22.1, "CCSD(T)": 25.1, "ωB97M-V in C-PCM": 27.0}, "energy_without_thermal_terms_by_ωB97M-V_kJ_per_mol": -16.4, "centre": "Ge2", "centre's_charge": 0.7, "centre's_neighbours": [{"atoms": "Ge2–H4", "group": "H, which leaves", "length_ang": 1.533, "bond_order": 0.95, "charge": -0.08}, {"atoms": "Ge2–F1", "group": "F", "length_ang": 1.84, "bond_order": 0.55, "charge": -0.59, "hydrogen_bonds_accepted": 1, "angle_from_the_leaving_atom": 101}, {"atoms": "Ge2–Si3", "group": "SiH₃", "length_ang": 2.395, "bond_order": 0.98, "charge": 0.43, "angle_from_the_leaving_atom": 119}, {"atoms": "Ge2–O6", "group": "OH₂", "length_ang": 3.458, "bond_order": 0, "charge": -0.84, "hydrogen_bonds_accepted": 0, "angle_from_the_leaving_atom": 68}, {"atoms": "Ge2–H9", "group": "H", "length_ang": 1.538, "bond_order": 0.95, "charge": -0.08, "angle_from_the_leaving_atom": 112}]}, {"point": "intermediate 1", "what": "an adduct", "molecules": "GeSiH₇OF + 3 H₂O", "free_energy_at_25_C_kJ_per_mol": {"ωB97M-V": 16.8, "PBE0-D3(BJ)": 20.8, "r²SCAN-D4": 16.5, "LC-ωPBE-D3(BJ)": 18.8, "CCSD(T)": 24.2, "ωB97M-V in C-PCM": 15.8}, "energy_without_thermal_terms_by_ωB97M-V_kJ_per_mol": -29.3, "centre": "Ge2", "centre's_charge": 0.67, "centre's_neighbours": [{"atoms": "Ge2–H4", "group": "H, which leaves", "length_ang": 1.531, "bond_order": 0.94, "charge": -0.09}, {"atoms": "Ge2–F1", "group": "F", "length_ang": 1.902, "bond_order": 0.46, "charge": -0.63, "hydrogen_bonds_accepted": 1, "angle_from_the_leaving_atom": 96}, {"atoms": "Ge2–Si3", "group": "SiH₃", "length_ang": 2.389, "bond_order": 0.98, "charge": 0.43, "angle_from_the_leaving_atom": 122}, {"atoms": "Ge2–O6", "group": "OH₂", "length_ang": 2.428, "bond_order": 0.2, "charge": -0.75, "hydrogen_bonds_accepted": 0, "angle_from_the_leaving_atom": 82}, {"atoms": "Ge2–H9", "group": "H", "length_ang": 1.533, "bond_order": 0.95, "charge": -0.08, "angle_from_the_leaving_atom": 115}]}, {"point": "saddle 1", "what": "Between the two ends of its descents, Ge2–H4 breaks, H13 moves from O8 to O5, H15 moves from O6 to H4, H16 moves from O5 to O7 and H18 moves from O7 to O6.", "unstable_mode_per_cm": "971i", "that_mode_mostly_changes": ["H4–H15", "O6–H15"], "free_energy_at_25_C_kJ_per_mol": {"ωB97M-V": 137.7, "PBE0-D3(BJ)": 123.9, "r²SCAN-D4": 110.9, "LC-ωPBE-D3(BJ)": 136.9, "CCSD(T)": 156.0, "ωB97M-V in C-PCM": 142.4}, "energy_without_thermal_terms_by_ωB97M-V_kJ_per_mol": 102.8, "centre": "Ge2", "centre's_charge": 0.9, "centre's_neighbours": [{"atoms": "Ge2–H4", "group": "H, which leaves", "length_ang": 1.823, "bond_order": 0.43, "charge": -0.28}, {"atoms": "Ge2–F1", "group": "F", "length_ang": 1.916, "bond_order": 0.42, "charge": -0.69, "hydrogen_bonds_accepted": 0, "angle_from_the_leaving_atom": 174}, {"atoms": "Ge2–Si3", "group": "SiH₃", "length_ang": 2.391, "bond_order": 0.94, "charge": 0.42, "angle_from_the_leaving_atom": 87}, {"atoms": "Ge2–O8", "group": "OH", "length_ang": 1.849, "bond_order": 0.68, "charge": -0.84, "hydrogen_bonds_accepted": 1, "angle_from_the_leaving_atom": 87}, {"atoms": "Ge2–H9", "group": "H", "length_ang": 1.539, "bond_order": 0.9, "charge": -0.12, "angle_from_the_leaving_atom": 91}], "other_changing_bonds": [{"atoms": "H4–H15", "length_ang": 1.068, "bond_order": 0.33}, {"atoms": "O6–H15", "length_ang": 1.168, "bond_order": 0.47}, {"atoms": "O6–H18", "length_ang": 1.037, "bond_order": 0.63}, {"atoms": "O7–H18", "length_ang": 1.513, "bond_order": 0.2}]}, {"point": "the products' complex", "molecules": "GeSiH₅OF + H₂ + 3 H₂O", "free_energy_at_25_C_kJ_per_mol": {"ωB97M-V": 2.9, "PBE0-D3(BJ)": 7.8, "r²SCAN-D4": -2.4, "LC-ωPBE-D3(BJ)": 5.6, "CCSD(T)": 5.8, "ωB97M-V in C-PCM": 4.6}, "energy_without_thermal_terms_by_ωB97M-V_kJ_per_mol": -20.5, "centre": "Ge2", "centre's_charge": 1.05, "centre's_neighbours": [{"atoms": "Ge2–H4", "group": "H₂, which leaves", "length_ang": 3.232, "bond_order": 0, "charge": 0.01}, {"atoms": "Ge2–F1", "group": "F", "length_ang": 1.833, "bond_order": 0.54, "charge": -0.59, "hydrogen_bonds_accepted": 1}, {"atoms": "Ge2–Si3", "group": "SiH₃", "length_ang": 2.405, "bond_order": 0.94, "charge": 0.41}, {"atoms": "Ge2–O5", "group": "OH", "length_ang": 1.785, "bond_order": 0.84, "charge": -0.89, "hydrogen_bonds_accepted": 0}, {"atoms": "Ge2–H9", "group": "H", "length_ang": 1.533, "bond_order": 0.93, "charge": -0.08}]}], "barrier": {"at_25_C_kJ_per_mol": {"ωB97M-V": 137.7, "PBE0-D3(BJ)": 123.9, "r²SCAN-D4": 110.9, "LC-ωPBE-D3(BJ)": 136.9, "CCSD(T)": 156.0, "ωB97M-V in C-PCM": 142.4}, "range_over_the_methods_kJ_per_mol": 45.1, "that_range_as_percent_of_ωB97M-V's_barrier": 33, "by_ωB97M-V_it_runs": "from the separate reactants to saddle 1", "its_parts_by_ωB97M-V_kJ_per_mol": {"energy_in_a_vacuum": 147.0, "the_continuum": -44.1, "zero_point_energy": -8.2, "thermal_enthalpy": -1.2, "minus_T_times_entropy": 44.3}, "the_same_rise_by_the_structures'_B3LYP-D4_kJ_per_mol": 136.8}, "rates": [{"celsius": 25, "barrier_by_ωB97M-V_kJ_per_mol": 137.7, "log10_of_the_rate_per_second_in_pure_water": {"ωB97M-V": -11.3, "PBE0-D3(BJ)": -8.9, "r²SCAN-D4": -6.6, "LC-ωPBE-D3(BJ)": -11.2, "CCSD(T)": -14.5, "ωB97M-V in C-PCM": -12.2}}, {"celsius": 80, "barrier_by_ωB97M-V_kJ_per_mol": 146.6, "log10_of_the_rate_per_second_in_pure_water": {"ωB97M-V": -8.8, "PBE0-D3(BJ)": -6.8, "r²SCAN-D4": -4.9, "LC-ωPBE-D3(BJ)": -8.7, "CCSD(T)": -11.5, "ωB97M-V in C-PCM": -9.5}}, {"celsius": 160, "barrier_by_ωB97M-V_kJ_per_mol": 159.8, "log10_of_the_rate_per_second_in_pure_water": {"ωB97M-V": -6.3, "PBE0-D3(BJ)": -4.6, "r²SCAN-D4": -3.1, "LC-ωPBE-D3(BJ)": -6.2, "CCSD(T)": -8.5, "ωB97M-V in C-PCM": -6.9}}], "net_reaction": {"about": "That bond's reaction with the neutral reagent, between separate molecules in the continuum with no explicit water, each at 1 mol/L but for water, which is pure. Against eight measured equilibria, ωB97M-V's net reactions are 28 kJ/mol (109%) too favourable for the four in which HF replaces a borate's OH, and 6 (47%) off on average for the rest.", "smiles": "O + [F][GeH2][SiH3] >> [H][H] + [OH][GeH]([F])[SiH3]", "free_energy_at_25_C_kJ_per_mol": {"ωB97M-V": -20.1, "PBE0-D3(BJ)": -14.7, "r²SCAN-D4": -26.6, "LC-ωPBE-D3(BJ)": -16.1, "CCSD(T)": -17.6, "ωB97M-V in C-PCM": -25.1}, "energy_without_thermal_terms_by_ωB97M-V_kJ_per_mol": -5.7}, "other_saddles_or_held_points": {"about": "These are the structures' own B3LYP-D4 energies, with no thermal terms, above the reactants' complex. None is on the paths above.", "list": [{"between": ["the reactants' complex", "an adduct"], "is_a_saddle": true, "energy_kJ_per_mol": 59.1, "changing_bonds_ang": ["Ge–O 2.07", "O–H 1.12", "O–H 1.33", "O–H 1.03", "O–H 1.53"]}, {"between": ["the reactants' complex", "the products' complex"], "is_a_saddle": true, "energy_kJ_per_mol": 135.1, "changing_bonds_ang": ["Ge–H 1.82", "H–H 1.09", "O–H 1.54", "O–H 1.03", "O–H 1.15"]}]}, "starts_in_the_search": 9941, "series": ["Ge(SiH₃)–H, with H or F on the centre, in which what changes is the number of F groups on the centre", "GeH(SiH₃)F–H with each etchant"], "structures_ang": {"the separate cluster": ["F 1.905 1.291 0.300", "Ge 0.145 0.964 0.619", "Si -0.327 -1.035 -0.613", "H 0.090 0.849 2.152", "H -0.542 2.247 0.121", "H -0.121 -0.777 -2.059", "H 0.587 -2.111 -0.156", "H -1.736 -1.428 -0.363"], "the reactants' complex": ["F 4.233 -0.675 0.155", "Ge 2.491 -0.534 -0.465", "Si 1.273 -0.300 1.578", "H 2.651 0.699 -1.366", "O -2.824 1.034 0.630", "O 0.081 -0.417 -1.410", "O -0.967 2.054 -1.118", "O -2.080 -1.521 -0.080", "H 2.400 -1.862 -1.229", "H 0.386 0.886 1.507", "H 0.451 -1.514 1.812", "H 2.226 -0.132 2.704", "H -2.595 1.196 1.558", "H -2.599 0.083 0.472", "H -1.640 1.792 -0.440", "H -1.746 -2.061 0.653", "H 0.136 -0.650 -2.349", "H -0.250 0.522 -1.384", "H -1.274 -1.241 -0.577", "H -0.352 2.640 -0.651"], "held point 1": ["F 0.676 2.030 -1.857", "Ge 1.252 1.227 -0.304", "Si 1.314 -1.090 -0.908", "H 0.193 1.702 0.696", "O -0.716 -1.092 1.980", "O 1.722 -0.115 2.848", "O -1.865 1.026 -2.292", "O -2.486 0.046 0.216", "H 2.613 1.906 -0.078", "H 1.975 -1.870 0.164", "H 2.105 -1.197 -2.161", "H -0.060 -1.589 -1.145", "H 2.394 -0.714 2.490", "H -1.307 -0.669 1.309", "H -0.720 -2.036 1.762", "H 0.868 -0.467 2.505", "H -0.975 1.432 -2.270", "H -1.789 0.299 -2.929", "H -2.234 0.398 -0.673", "H -2.961 0.773 0.646"], "intermediate 1": ["F 1.963 0.682 -1.829", "Ge 1.639 -0.204 -0.177", "Si -0.033 -1.719 -0.960", "H 1.278 1.063 0.602", "O -0.254 2.257 -1.974", "O 1.182 -1.259 1.962", "O -1.049 0.177 2.453", "O -1.867 1.268 0.051", "H 3.064 -0.723 0.050", "H -1.084 -1.936 0.062", "H 0.615 -3.020 -1.270", "H -0.648 -1.181 -2.199", "H -0.690 2.162 -2.835", "H 0.569 1.724 -2.046", "H 1.866 -1.014 2.604", "H 0.362 -0.772 2.247", "H -1.811 -0.345 2.745", "H -1.317 0.553 1.577", "H -1.275 1.590 -0.672", "H -2.511 0.695 -0.390"], "saddle 1": ["F -1.987 1.813 0.788", "Ge -0.450 0.688 0.996", "Si 0.296 1.671 3.044", "H 1.085 -0.295 1.034", "O -1.309 0.313 -2.609", "O 1.406 -2.014 -0.359", "O -0.536 -2.192 -2.002", "O 0.149 1.398 -0.603", "H -1.291 -0.593 0.855", "H 1.535 2.441 2.762", "H 0.621 0.575 3.994", "H -0.712 2.573 3.657", "H -0.771 0.796 -1.927", "H -0.980 0.624 -3.466", "H 1.224 -1.110 0.357", "H -0.859 -1.285 -2.261", "H -1.295 -2.630 -1.586", "H 0.613 -2.072 -1.025", "H 2.204 -1.807 -0.878", "H 1.058 1.107 -0.774"], "the products' complex": ["F 1.431 -1.355 1.497", "Ge 1.762 0.117 0.457", "Si 0.756 -0.389 -1.668", "H 2.332 2.640 -1.480", "O 0.977 1.429 1.378", "O -1.076 -2.493 1.417", "O -1.583 1.821 0.598", "O -2.662 -0.641 0.168", "H 3.272 0.295 0.653", "H -0.079 0.760 -2.083", "H -0.066 -1.611 -1.509", "H 1.845 -0.621 -2.646", "H 2.942 2.237 -1.698", "H 0.033 1.576 1.100", "H -1.366 -2.656 2.328", "H -2.094 -1.324 0.604", "H -0.176 -2.116 1.501", "H -1.582 2.290 -0.250", "H -1.982 0.934 0.401", "H -2.683 -0.891 -0.768"]}, "run_times": ["search by a learned potential (OrbMol-v2) plus a model of solvation, 2 runs (12 to 20 atoms): 287 to 870 s each on 16 vCPUs (AMD EPYC).", "convergence of saddles, with the descents to their ends, by B3LYP-D4 in C-PCM water, in PySCF, 5 runs (20 atoms): 286 to 850 s each on 8 vCPUs (AMD EPYC).", "relaxation of the lowest candidates by B3LYP-D4 in C-PCM water, in PySCF, 3 runs (20 atoms): 235 to 285 s each on 8 vCPUs (AMD EPYC).", "vibrations by B3LYP-D4 in C-PCM water, in PySCF, 5 runs (20 atoms): 277 to 506 s each on 16 vCPUs (AMD EPYC, Intel Xeon).", "def2-TZVPD single points in PySCF, in four functionals in SMD water, and in ωB97M-V also in C-PCM and a vacuum, 12 runs (2 to 20 atoms): 5 to 432 s each on 4 vCPUs (AMD EPYC, Intel Xeon).", "search by a learned potential (OrbMol-v2) plus a model of solvation, 4 runs (2 to 9 atoms): 10 to 29 s each on 4 vCPUs (AMD EPYC).", "relaxation of the lowest candidates by B3LYP-D4 in C-PCM water, in PySCF, 5 runs (2 to 12 atoms): 12 to 133 s each on 4 vCPUs (AMD EPYC).", "vibrations by B3LYP-D4 in C-PCM water, in PySCF, 5 runs (2 to 12 atoms): 4 to 235 s each on 4 vCPUs (AMD EPYC, Intel Xeon)."]}